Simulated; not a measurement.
{"material": "Cu(111) on B-ended MgB₂(10−14) (aluminium diboride structure)", "family": "metal films on borides", "design": {"metal": "Cu(111)", "substrate": "MgB2(10-14):B"}, "interface": "Cu(111) on B-ended MgB₂(10−14) (aluminium diboride structure)", "metal_structure": "fcc", "model": "A clean film on a clean face, at 0 K. It is strained to a common cell with at least six of its atoms to a layer, and never to a smaller one or a multiple of that, even where the two lattices match, so it usually meets the face at many different sites. The work of adhesion is the work to part them, or twice the metal's surface energy if that is less. The contact angle follows from it by the Young–Dupré equation.", "method": "r²SCAN+rVV10 with PAW at 450 eV, in the DFT code. The learned potential PET-MAD searched for the face's reconstruction and the film's placing, and DFT relaxed the lowest that it found, with the ceramic's lower half held and the film's outer layers rigid. There is no dipole correction. Each material's crystal and surface energy, and an insulator's band edges, were calculated once beforehand, and aren't among this design's timed runs.", "check_against_measurements": {"summary": "The work of adhesion was compared with published wetting, mostly read at second hand (Samsonov 1973, Passerone 2006 and 2007, and others). Nearly all is of liquid drops, whose works were divided by 0.78, the median ratio of the liquids' measured tensions to the calculated surface energies. On 18 pairs, changes were 1.21 J/m² off, against 1.36 for predicting none. All 18 were calculated to wet fully, though 13 were measured at over 90°, perhaps on oxidised faces. Each value is then twice the metal's surface energy, whatever the substrate. With one disputed pair, Cu on TiB₂, the method is no better than predicting no change. The height is unchecked. Those pairs are all on TiB₂, ZrB₂ and HfB₂, so the other borides are unchecked, as are films of Sb, Bi and compounds.", "properties": {"work of adhesion": {"bar": "missed, with an error in a change of 1.21 J/m² where at most 0.45 was allowed, and 55% of signs right where 80% were needed", "least_change_taken_as_resolved": "1.3 J/m²"}}}, "warnings": ["This face's ending names its highest atoms, or an ionic crystal's highest cation, which needn't make up its whole outer plane."], "work_of_adhesion_J_per_m2": 2.42, "work_to_part_J_per_m2": 2.42, "work_to_part_before_sides_relax_J_per_m2": 3.21, "work_to_part_by_PET_MAD_J_per_m2": 2.04, "contact_angle_degrees": 72, "metal_surface_energy_J_per_m2": 1.85, "ceramic_surface_energy_mean_of_both_faces_J_per_m2": 2.19, "first_layer_above_highest_ceramic_atom_angstrom": 0.98, "first_layer_to_nearest_ceramic_atom": {"Cu–B": {"least_angstrom": 1.97, "mean_angstrom": 2.95}, "Cu–Mg": {"least_angstrom": 2.44, "mean_angstrom": 3.06}}, "in_the_top_angstrom_of_a_cell_of_the_bare_face": "2 B", "area_angstrom2": 103.0, "film_principal_strains": [0.0696, -0.026], "angle_as_laid_between_film_shortest_in_plane_bond_and_face_shortest_repeat_degrees": 27.5, "k_mesh": [3, 2, 1], "crystals": ["MgB₂ is indexed in P6/mmm, with a = 3.067 Å, c = 3.504 Å, as DFT relaxed it. It started from the Crystallography Open Database's entry 1000026, which PET-MAD relaxed first."], "structure_relaxed_by_PET_MAD": {"cell_angstrom": [[-4.424, 8.069, 0.0], [-11.286, -2.69, 0.0], [0.0, 0.0, 26.504]], "elements": ["B", "B", "B", "B", "B", "B", "Mg", "Mg", "Mg", "B", "B", "B", "B", "B", "B", "Mg", "Mg", "Mg", "B", "B", "B", "B", "B", "B", "Mg", "Mg", "Mg", "B", "B", "B", "B", "B", "B", "Mg", "Mg", "Mg", "B", "B", "B", "B", "B", "B", "Mg", "Mg", "Mg", "B", "B", "B", "B", "B", "B", "Mg", "Mg", "Mg", "B", "B", "B", "B", "B", "B", "Mg", "Mg", "Mg", "B", "B", "B", "B", "B", "B", "Mg", "Mg", "Mg", "B", "B", "B", "B", "B", "B", "Mg", "Mg", "Mg", "B", "B", "B", "B", "B", "B", "Mg", "Mg", "Mg", "Cu", "Cu", "Cu", "Cu", "Cu", "Cu", "Cu", "Cu", "Cu", "Cu", "Cu", "Cu", "Cu", "Cu", "Cu", "Cu", "Cu", "Cu", "Cu", "Cu", "Cu", "Cu", "Cu", "Cu", "Cu", "Cu", "Cu", "Cu", "Cu", "Cu", "Cu", "Cu", "Cu", "Cu", "Cu", "Cu", "Cu", "Cu", "Cu", "Cu", "Cu", "Cu", "Cu", "Cu", "Cu", "Cu", "Cu", "Cu", "Cu", "Cu", "Cu", "Cu", "Cu", "Cu", "Cu", "Cu", "Cu", "Cu", "Cu", "Cu", "Cu", "Cu", "Cu", "Cu", "Cu", "Cu", "Cu", "Cu", "Cu", "Cu", "Cu", "Cu"], "positions_angstrom": [[-11.991, 3.242, 13.242], [-10.383, 0.47, 13.076], [-14.176, 5.434, 13.798], [-11.535, 1.627, 13.621], [-9.628, -1.027, 13.204], [-13.531, 3.895, 13.734], [-8.54, 2.415, 12.771], [-7.039, -0.448, 12.787], [-10.022, 4.993, 12.76], [-11.508, -1.052, 12.727], [-14.674, 4.246, 12.547], [-13.046, 1.628, 12.729], [-11.811, 0.567, 12.162], [-10.299, -2.167, 12.129], [-13.305, 3.248, 12.138], [-5.45, 2.24, 12.22], [-3.962, -0.414, 12.203], [-6.935, 4.953, 12.249], [-10.338, 1.351, 11.538], [-8.837, -1.382, 11.584], [-11.794, 4.014, 11.603], [-8.907, 0.374, 11.436], [-11.808, 5.757, 11.369], [-10.34, 3.074, 11.32], [-3.916, 4.872, 11.256], [-2.428, 2.151, 11.34], [-5.371, 7.531, 11.255], [-7.363, 1.216, 11.037], [-10.313, 6.58, 10.95], [-8.848, 3.905, 10.939], [-7.342, 2.966, 10.751], [-5.876, 0.277, 10.757], [-8.812, 5.667, 10.733], [-10.788, -0.665, 10.243], [-13.721, 4.719, 10.251], [-12.269, 2.029, 10.248], [-5.859, 3.784, 10.278], [-4.383, 1.097, 10.273], [-7.33, 6.472, 10.264], [-4.37, 2.848, 9.991], [-2.9, 0.163, 9.971], [-5.861, 5.531, 9.958], [-9.298, 1.898, 9.575], [-7.823, -0.791, 9.575], [-10.773, 4.588, 9.575], [-2.918, 3.648, 9.298], [-1.443, 0.958, 9.298], [-4.392, 6.337, 9.298], [-12.728, 0.017, 9.02], [-11.254, -2.672, 9.02], [-14.203, 2.707, 9.02], [-6.348, 1.767, 8.743], [-4.874, -0.923, 8.743], [-7.823, 4.456, 8.743], [-11.259, 0.824, 8.366], [-9.784, -1.866, 8.366], [-12.734, 3.514, 8.366], [-9.766, -0.107, 8.075], [-12.716, 5.272, 8.075], [-11.241, 2.583, 8.075], [-4.864, 4.331, 7.988], [-3.389, 1.641, 7.988], [-6.339, 7.02, 7.988], [-8.251, 0.724, 7.597], [-11.201, 6.103, 7.597], [-9.726, 3.414, 7.597], [-8.238, 2.479, 7.342], [-6.763, -0.21, 7.342], [-9.713, 5.169, 7.342], [-11.764, -1.198, 7.135], [-14.713, 4.181, 7.135], [-13.238, 1.492, 7.135], [-6.7, 3.324, 6.784], [-5.226, 0.634, 6.784], [-8.175, 6.014, 6.784], [-5.273, 2.355, 6.537], [-3.798, -0.335, 6.537], [-6.747, 5.045, 6.537], [-10.121, 1.449, 6.256], [-8.646, -1.241, 6.256], [-11.595, 4.138, 6.256], [-3.779, 3.203, 5.812], [-2.304, 0.513, 5.812], [-5.254, 5.893, 5.812], [-4.254, 4.694, 5.639], [-2.779, 2.004, 5.639], [-5.728, 7.384, 5.639], [-7.124, 1.342, 5.5], [-10.074, 6.721, 5.5], [-8.599, 4.032, 5.5], [-6.184, 8.334, 13.879], [-8.305, 9.61, 14.472], [-10.475, 8.645, 14.903], [-12.831, 7.444, 14.971], [-4.202, 9.172, 14.987], [-8.28, 12.115, 14.461], [-10.522, 11.162, 14.676], [-12.605, 9.993, 15.135], [-14.854, 8.963, 15.125], [-6.092, 10.774, 14.47], [-10.55, 13.651, 14.769], [-12.736, 12.538, 14.778], [-14.952, 11.444, 14.85], [-6.115, 13.137, 15.051], [-8.109, 7.092, 14.8], [-10.346, 6.179, 14.989], [-16.876, 13.08, 14.961], [-8.418, 14.685, 14.793], [-4.557, 7.768, 16.939], [-6.703, 9.238, 16.501], [-8.967, 8.248, 16.871], [-11.308, 7.245, 16.938], [-13.618, 6.171, 16.925], [-6.766, 11.76, 16.907], [-8.964, 10.752, 16.715], [-11.168, 9.774, 17.002], [-13.485, 8.702, 17.035], [-4.555, 10.387, 17.002], [-8.959, 13.272, 16.786], [-11.231, 12.279, 16.86], [-13.532, 11.284, 16.934], [-15.804, 10.238, 16.98], [-6.746, 6.752, 16.879], [-13.387, 13.798, 16.924], [-15.664, 12.773, 16.97], [-6.743, 14.426, 16.956], [-3.073, 7.547, 18.948], [-5.31, 9.041, 18.948], [-7.572, 7.995, 18.948], [-9.835, 6.949, 18.948], [-12.097, 5.903, 18.948], [-5.286, 11.581, 18.948], [-7.548, 10.535, 18.948], [-9.81, 9.489, 18.948], [-12.072, 8.443, 18.948], [-14.334, 7.397, 18.948], [-7.523, 13.076, 18.948], [-9.785, 12.03, 18.948], [-12.047, 10.984, 18.948], [-14.309, 9.938, 18.948], [-9.76, 14.57, 18.948], [-12.022, 13.524, 18.948], [-14.284, 12.478, 18.948], [-16.546, 11.432, 18.948], [-6.073, 7.846, 21.004], [-8.31, 9.34, 21.004], [-10.572, 8.294, 21.004], [-12.834, 7.248, 21.004], [-3.811, 8.892, 21.004], [-8.285, 11.88, 21.004], [-10.547, 10.834, 21.004], [-12.809, 9.788, 21.004], [-15.071, 8.742, 21.004], [-6.048, 10.386, 21.004], [-10.522, 13.374, 21.004], [-12.784, 12.328, 21.004], [-15.046, 11.282, 21.004], [-6.023, 12.926, 21.004], [-8.335, 6.8, 21.004], [-10.597, 5.754, 21.004], [-17.284, 12.777, 21.004], [-8.26, 14.42, 21.004]]}, "structure_relaxed_by_DFT": {"cell_angstrom": [[-4.424, 8.069, 0.0], [-11.286, -2.69, 0.0], [0.0, 0.0, 26.504]], "elements": ["B", "B", "B", "B", "B", "B", "Mg", "Mg", "Mg", "B", "B", "B", "B", "B", "B", "Mg", "Mg", "Mg", "B", "B", "B", "B", "B", "B", "Mg", "Mg", "Mg", "B", "B", "B", "B", "B", "B", "Mg", "Mg", "Mg", "B", "B", "B", "B", "B", "B", "Mg", "Mg", "Mg", "B", "B", "B", "B", "B", "B", "Mg", "Mg", "Mg", "B", "B", "B", "B", "B", "B", "Mg", "Mg", "Mg", "B", "B", "B", "B", "B", "B", "Mg", "Mg", "Mg", "B", "B", "B", "B", "B", "B", "Mg", "Mg", "Mg", "B", "B", "B", "B", "B", "B", "Mg", "Mg", "Mg", "Cu", "Cu", "Cu", "Cu", "Cu", "Cu", "Cu", "Cu", "Cu", "Cu", "Cu", "Cu", "Cu", "Cu", "Cu", "Cu", "Cu", "Cu", "Cu", "Cu", "Cu", "Cu", "Cu", "Cu", "Cu", "Cu", "Cu", "Cu", "Cu", "Cu", "Cu", "Cu", "Cu", "Cu", "Cu", "Cu", "Cu", "Cu", "Cu", "Cu", "Cu", "Cu", "Cu", "Cu", "Cu", "Cu", "Cu", "Cu", "Cu", "Cu", "Cu", "Cu", "Cu", "Cu", "Cu", "Cu", "Cu", "Cu", "Cu", "Cu", "Cu", "Cu", "Cu", "Cu", "Cu", "Cu", "Cu", "Cu", "Cu", "Cu", "Cu", "Cu"], "positions_angstrom": [[-12.044, 3.22, 13.273], [-10.464, 0.46, 13.099], [-14.15, 5.439, 13.809], [-11.609, 1.607, 13.667], [-9.692, -1.016, 13.239], [-13.561, 3.907, 13.755], [-8.568, 2.378, 12.777], [-7.062, -0.428, 12.78], [-10.04, 4.997, 12.776], [-11.551, -1.049, 12.722], [-14.702, 4.252, 12.586], [-13.118, 1.614, 12.76], [-11.878, 0.56, 12.174], [-10.344, -2.162, 12.156], [-13.337, 3.247, 12.166], [-5.468, 2.24, 12.196], [-3.98, -0.422, 12.166], [-6.964, 4.943, 12.196], [-10.359, 1.344, 11.559], [-8.868, -1.374, 11.611], [-11.82, 4.005, 11.627], [-8.913, 0.373, 11.383], [-11.833, 5.753, 11.382], [-10.364, 3.068, 11.333], [-3.938, 4.849, 11.267], [-2.452, 2.143, 11.313], [-5.404, 7.533, 11.254], [-7.38, 1.214, 11.014], [-10.326, 6.583, 10.964], [-8.857, 3.901, 10.96], [-7.355, 2.969, 10.756], [-5.882, 0.278, 10.752], [-8.826, 5.666, 10.734], [-10.803, -0.666, 10.252], [-13.737, 4.714, 10.274], [-12.281, 2.018, 10.268], [-5.879, 3.776, 10.26], [-4.401, 1.092, 10.255], [-7.348, 6.464, 10.246], [-4.378, 2.849, 9.958], [-2.904, 0.164, 9.947], [-5.864, 5.534, 9.942], [-9.298, 1.898, 9.575], [-7.823, -0.791, 9.575], [-10.773, 4.588, 9.575], [-2.918, 3.648, 9.298], [-1.443, 0.958, 9.298], [-4.392, 6.337, 9.298], [-12.728, 0.017, 9.02], [-11.254, -2.672, 9.02], [-14.203, 2.707, 9.02], [-6.348, 1.767, 8.743], [-4.874, -0.923, 8.743], [-7.823, 4.456, 8.743], [-11.259, 0.824, 8.366], [-9.784, -1.866, 8.366], [-12.734, 3.514, 8.366], [-9.766, -0.107, 8.075], [-12.716, 5.272, 8.075], [-11.241, 2.583, 8.075], [-4.864, 4.331, 7.988], [-3.389, 1.641, 7.988], [-6.339, 7.02, 7.988], [-8.251, 0.724, 7.597], [-11.201, 6.103, 7.597], [-9.726, 3.414, 7.597], [-8.238, 2.479, 7.342], [-6.763, -0.21, 7.342], [-9.713, 5.169, 7.342], [-11.764, -1.198, 7.135], [-14.713, 4.181, 7.135], [-13.238, 1.492, 7.135], [-6.7, 3.324, 6.784], [-5.226, 0.634, 6.784], [-8.175, 6.014, 6.784], [-5.273, 2.355, 6.537], [-3.798, -0.335, 6.537], [-6.747, 5.045, 6.537], [-10.121, 1.449, 6.256], [-8.646, -1.241, 6.256], [-11.595, 4.138, 6.256], [-3.779, 3.203, 5.812], [-2.304, 0.513, 5.812], [-5.254, 5.893, 5.812], [-4.254, 4.694, 5.639], [-2.779, 2.004, 5.639], [-5.728, 7.384, 5.639], [-7.124, 1.342, 5.5], [-10.074, 6.721, 5.5], [-8.599, 4.032, 5.5], [-6.162, 8.315, 13.966], [-8.289, 9.558, 14.512], [-10.469, 8.621, 14.906], [-12.823, 7.428, 14.956], [-4.138, 9.169, 15.023], [-8.22, 12.052, 14.228], [-10.464, 11.149, 14.707], [-12.564, 9.986, 15.135], [-14.82, 8.972, 15.114], [-6.048, 10.746, 14.6], [-10.556, 13.602, 14.721], [-12.734, 12.5, 14.798], [-14.948, 11.426, 14.851], [-6.167, 13.15, 15.086], [-8.107, 7.034, 14.771], [-10.338, 6.154, 15.019], [-16.846, 13.06, 14.944], [-8.47, 14.663, 14.794], [-4.565, 7.755, 16.931], [-6.724, 9.229, 16.618], [-8.974, 8.208, 16.85], [-11.322, 7.225, 16.932], [-13.614, 6.158, 16.914], [-6.767, 11.755, 16.916], [-8.95, 10.722, 16.728], [-11.161, 9.752, 16.997], [-13.477, 8.693, 17.02], [-4.553, 10.395, 16.987], [-8.943, 13.223, 16.745], [-11.227, 12.254, 16.855], [-13.535, 11.254, 16.929], [-15.809, 10.231, 16.964], [-6.732, 6.718, 16.84], [-13.376, 13.77, 16.929], [-15.669, 12.756, 16.961], [-6.759, 14.427, 16.962], [-3.072, 7.543, 18.924], [-5.309, 9.037, 18.924], [-7.572, 7.991, 18.924], [-9.834, 6.945, 18.924], [-12.096, 5.899, 18.924], [-5.284, 11.578, 18.924], [-7.547, 10.532, 18.924], [-9.809, 9.486, 18.924], [-12.071, 8.44, 18.924], [-14.333, 7.394, 18.924], [-7.522, 13.072, 18.924], [-9.784, 12.026, 18.924], [-12.046, 10.98, 18.924], [-14.308, 9.934, 18.924], [-9.759, 14.566, 18.924], [-12.021, 13.52, 18.924], [-14.283, 12.474, 18.924], [-16.545, 11.428, 18.924], [-6.072, 7.842, 20.98], [-8.309, 9.336, 20.98], [-10.571, 8.29, 20.98], [-12.833, 7.244, 20.98], [-3.81, 8.888, 20.98], [-8.284, 11.876, 20.98], [-10.546, 10.83, 20.98], [-12.808, 9.784, 20.98], [-15.07, 8.738, 20.98], [-6.047, 10.382, 20.98], [-10.521, 13.371, 20.98], [-12.783, 12.325, 20.98], [-15.045, 11.279, 20.98], [-6.022, 12.922, 20.98], [-8.334, 6.796, 20.98], [-10.596, 5.75, 20.98], [-17.282, 12.773, 20.98], [-8.259, 14.417, 20.98]]}, "notes_on_the_results": {"warnings": ["Relaxed from where they part, the two sides would give 2.51 J/m². The work to part is less, since a side lies lower when it's relaxed as it was first made."]}, "run_times": ["search of a film's placings with PET-MAD (162 atoms): 286 s on 16 vCPUs (AMD EPYC).", "r²SCAN+rVV10 relaxation of a slab, 5 runs (72 to 162 atoms): 61 to 748 s each on 16 vCPUs (AMD EPYC, Intel Xeon)."]}